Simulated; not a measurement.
{"formula": "MgBeSn2P4", "space_group": "I-4", "property": "phonon spectrum", "method": {"name": "harmonic phonons by finite displacements in r²SCAN", "program": "The DFT code for the forces and phonopy 4.13 for the interpolation, with our own scripts for the force constants and sums", "known_error": "In our tests of r²SCAN on insulators without moments, the highest optical frequency at Γ, without any longitudinal shift, was typically 1.3% from the measured one (91 crystals) and the entropy at 298 K 1.2% (62), with nine in ten within about 6 and 4%, but one soft polar mode was 30% too low."}, "notes": ["The force constants are from frozen waves at 4 distinct wavevectors, on a superlattice that is at least 11 Å across.", "The LO–TO splitting is from Born charges and ε∞ found by perturbation theory with r²SCAN.", "The optical frequencies at Γ are without the shift of the longitudinal modes.", "The sums over the modes are given whether or not the crystal survives to each temperature, and leave out anharmonicity and thermal expansion.", "An instability between the calculated wavevectors could be missed, as could a weak one to a uniform strain.", "The Debye temperature is that of a Debye spectrum with the same mean frequency, and can lie far from the usual one, which rests on the sound waves.", "The dispersion's lines are in the reciprocal axes of the conventional cell, and run from Γ up to the wave that doubles the primitive cell. A point with * is interpolated, which is least sure for the lowest branches, and can make a real mode imaginary. At ζ = 0 the longitudinal modes have their shift for that direction.", "Wavevectors q are in the reciprocal axes of the conventional cell.", "The values leave out spin–orbit coupling.", "The remaining notes are on the crystal's structure and ground state.", "The gap in r²SCAN is typically 20 to 30% too narrow, by our tests."], "values": {"has_imaginary_modes": false, "highest_frequency_cm-1": 532, "optical_frequencies_at_gamma_cm-1": [96, 96, 125, 142, 161, 161, 274, 274, 289, 301, 301, 329, 329, 332, 333, 356, 356, 394, 477, 477, 520], "highest_longitudinal_frequency_at_gamma_cm-1": 532, "frequencies_at_zone_boundary_cm-1": {"q = (1/2, 1/2, 0)": [66, 69, 71, 75, 96, 105, 146, 146, 198, 239, 282, 283, 311, 320, 326, 328, 338, 344, 356, 361, 392, 478, 485, 524], "q = (1/2, 0, 1/2)": [69, 82, 92, 105, 112, 115, 155, 162, 171, 235, 263, 272, 300, 317, 326, 332, 335, 342, 370, 377, 380, 485, 489, 494], "q = (0, 0, 1)": [71, 71, 84, 84, 100, 100, 138, 138, 174, 213, 292, 292, 316, 318, 329, 329, 335, 351, 358, 358, 399, 482, 482, 529]}, "dispersion_cm-1": {"(ζ, 0, 0)": {"ζ = 0": [0, 0, 0, 96, 96, 125, 142, 161, 163, 274, 280, 289, 301, 301, 329, 331, 332, 333, 356, 368, 394, 477, 497, 520], "ζ = 1/4*": [45, 55, 69, 97, 107, 118, 137, 163, 168, 260, 268, 290, 298, 311, 322, 331, 333, 335, 361, 375, 388, 480, 494, 507], "ζ = 1/2*": [74, 81, 88, 96, 113, 132, 141, 160, 175, 242, 254, 278, 296, 319, 327, 332, 335, 340, 370, 377, 380, 485, 490, 493], "ζ = 3/4*": [76, 80, 85, 95, 101, 115, 142, 147, 177, 223, 268, 286, 309, 320, 326, 329, 337, 347, 363, 370, 388, 482, 485, 513], "ζ = 1": [71, 71, 84, 84, 100, 100, 138, 138, 174, 213, 292, 292, 316, 318, 329, 329, 335, 351, 358, 358, 399, 482, 482, 529]}, "(ζ, ζ, 0)": {"ζ = 0": [0, 0, 0, 96, 96, 125, 142, 161, 163, 274, 280, 289, 301, 301, 329, 331, 332, 333, 356, 368, 394, 477, 497, 520], "ζ = 1/8*": [27, 37, 57, 95, 103, 119, 138, 161, 168, 265, 274, 296, 297, 304, 325, 328, 334, 337, 357, 374, 391, 478, 496, 514], "ζ = 1/4*": [50, 68, 90, 93, 103, 110, 133, 161, 176, 251, 273, 288, 299, 314, 322, 329, 335, 339, 357, 381, 384, 480, 491, 507], "ζ = 3/8*": [63, 73, 84, 88, 95, 105, 134, 158, 188, 243, 277, 284, 306, 319, 324, 332, 336, 337, 357, 370, 389, 481, 485, 516], "ζ = 1/2": [66, 69, 71, 75, 96, 105, 146, 146, 198, 239, 282, 283, 311, 320, 326, 328, 338, 344, 356, 361, 392, 478, 485, 524]}, "(0, 0, ζ)": {"ζ = 0": [0, 0, 0, 96, 96, 125, 147, 161, 161, 274, 274, 289, 301, 302, 329, 329, 333, 346, 356, 356, 401, 477, 477, 532], "ζ = 1/4*": [24, 24, 40, 94, 94, 122, 146, 158, 158, 277, 277, 280, 297, 311, 329, 329, 334, 349, 357, 357, 400, 478, 478, 532], "ζ = 1/2*": [47, 47, 74, 90, 90, 113, 148, 150, 150, 257, 284, 284, 301, 319, 329, 329, 332, 353, 357, 357, 399, 479, 479, 531], "ζ = 3/4*": [64, 64, 86, 86, 94, 105, 141, 141, 160, 230, 290, 290, 308, 325, 329, 329, 330, 353, 357, 357, 399, 481, 481, 530], "ζ = 1": [71, 71, 84, 84, 100, 100, 138, 138, 174, 213, 292, 292, 316, 318, 329, 329, 335, 351, 358, 358, 399, 482, 482, 529]}}, "density_of_states": {"bin_width_cm-1": 40, "percent_of_modes": [0, 9, 15, 8, 5, 1, 10, 9, 20, 11, 0, 1, 11, 1]}, "mean_frequency_cm-1": 265, "mean_frequency_by_element_cm-1": {"Mg": 266, "Be": 443, "Sn": 137, "P": 284}, "debye_temperature_of_the_mean_frequency_K": 508, "widest_gap_cm-1": 76, "branch_groups": [{"branches": 9, "range_cm-1": [0, 206], "kinetic_energy_percent": {"Sn": 54, "P": 30, "Mg": 14}}, {"branches": 12, "range_cm-1": [213, 401], "kinetic_energy_percent": {"P": 73, "Mg": 14}}, {"branches": 3, "range_cm-1": [477, 532], "kinetic_energy_percent": {"Be": 82, "P": 18}}], "zero_point_energy_meV_per_atom": 49.2, "vibrational_free_energy_meV_per_atom": {"50 K": 49, "100 K": 46, "200 K": 33, "298 K": 12, "600 K": -95, "1000 K": -293}, "vibrational_entropy_J_per_K_mol_atoms": {"50 K": 2.3, "100 K": 7.4, "200 K": 17.3, "298 K": 25.2, "600 K": 41.2, "1000 K": 53.6}, "isochoric_heat_capacity_J_per_K_mol_atoms": {"50 K": 4.6, "100 K": 10.4, "200 K": 18.1, "298 K": 21.3, "600 K": 23.9, "1000 K": 24.6}, "isochoric_specific_heat_at_298_K_J_per_g_K": 0.432, "mean_on_site_force_constant_N_per_m": {"Mg": 119, "Be": 111, "Sn": 187, "P": 165}, "rms_displacement_along_one_axis_at_298_K_Å": {"Mg": 0.102, "Be": 0.101, "Sn": 0.089, "P": 0.09}, "rms_displacement_along_one_axis_at_0_K_Å": {"Mg": 0.058, "Be": 0.071, "Sn": 0.038, "P": 0.05}, "rms_displacement_by_axis_at_298_K_Å": {"Mg": {"c": 0.102, "perpendicular to c": 0.101}, "Be": {"c": 0.101, "perpendicular to c": 0.101}, "Sn": {"c": 0.088, "perpendicular to c": 0.089}, "P": {"c": 0.089, "perpendicular to c": 0.09}}}, "structure": {"cell": {"a": 5.613, "c": 11.34}, "sites": [["Mg", "2a", 0, 0, 0], ["Be", "2c", 0, 0.5, 0.25], ["Sn", "2b", 0, 0, 0.5], ["Sn", "2d", 0, 0.5, 0.75], ["P", "8g", 0.2251, 0.2739, 0.1346]], "relaxed_in": "r²SCAN", "starting_structure": "a calculated one from the Open Quantum Materials Database"}, "ground_state": {"method": "r²SCAN", "program": "dft", "energy_above_hull_meV_per_atom": 30, "magnetic_order": "none"}, "notes_on_the_results": {"notes": ["The zone's boundary is listed only where a wave doubles the cell. The softest mode there has 78% of its kinetic energy on Sn and 21% on P. Sn moves furthest."]}, "run_times": {"this_property": ["r²SCAN single point, 15 runs (8 atoms, 128 k-points): 12 to 27 s each on 4 vCPUs (AMD EPYC), summing to 5.1 min.", "r²SCAN single point, 44 runs (16 atoms, 64 k-points): 7 to 16 s each on 16 vCPUs, summing to 8.2 min.", "r²SCAN DFPT permittivity and Born charges with their ground state (8 atoms, 75 k-points, further k-points of its own for the field's response): 16 s on 16 vCPUs (AMD EPYC).", "phonopy, phonon spectrum and thermal properties from given force constants (8 atoms): 2 s on 4 vCPUs (AMD EPYC).", "phonopy, phonon density of states from given force constants (8 atoms): 2 s on 4 vCPUs (AMD EPYC).", "phonopy, phonon dispersion from given force constants (8 atoms): 1 s on 4 vCPUs (Intel Xeon).", "Together these used 2.6 vCPU-hours."]}}